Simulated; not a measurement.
{"formula": "Ra2PuO2(PO4)2", "space_group": "C2/m", "property": "relaxed structure and formation energy", "method": {"name": "r²SCAN+U (U = 1 eV on Pu)", "program": "dft", "known_error": "On 18 oxides and halides of Np and Pu in our tests, each left out of the fit of its elements' energies, it missed measured formation enthalpies by 0.04 eV per atom on average, but, partly against estimated enthalpies, it put some halides 0.05 to 0.27 too low."}, "notes": ["DFT took every step of the relaxation. No distortion of lower symmetry was looked for, except any that an order of spins or orbitals brings, so the crystal may be unstable against one.", "The values with spin–orbit coupling rest on a further run, with no atom moved and the spins started along c. All the others leave it out.", "The hull is built from a list of measured and predicted phases of these elements, in the same method. Most of those were relaxed by a learned potential and then loosely by DFT, which in a few left the potential's cell as it was.", "The energies of the metals with a U, and of O₂, F₂ and Cl₂, each have a shift that is fitted to measured formation enthalpies.", "The density takes Pu's mass number as 244.", "A label such as O1 counts that element's sites, in the structure's order.", "The formation energy is relative to bcc Ra, Pu's fitted energy, black P (measured enthalpies usually start from red P or else from white P, which lies higher) and O₂'s fitted energy.", "Our list of phases has no other structure of this formula, so none was compared.", "Nearly all the compounds of Ra from which the hull is built are copies of like elements' compounds, so a missing competing phase is likelier than usual.", "The moments on plutonium are the spins alone, without the orbital moment, which opposes the spin and is usually as large or larger. The real moments on plutonium, and their order, may be quite different, or they may vanish.", "Radium and plutonium have no stable isotopes, so this crystal is radioactive.", "The formation energy isn't corrected for spin–orbit coupling.", "In our tests on NpO₂ and PuO₂, the gap in r²SCAN+U was 0.9 to 1.4 eV too narrow (against the measured gaps in McCleskey et al., J. Appl. Phys. 113, 013515, 2013).", "With spin–orbit coupling a gap in r²SCAN+U is usually too narrow, so it needn't be nearer the real one than the gap without.", "r²SCAN+U can choose the wrong magnetic order, or give one to a crystal that really has none."], "caution": "Some of these results are doubtful; see the notes after them.", "structure": {"cell": {"a": 12.745, "b": 5.539, "c": 7.158, "beta": 102.35}, "sites": [["Ra", "4i", 0.3347, 0, 0.2926], ["Pu", "2a", 0, 0, 0], ["P", "4i", 0.3555, 0, 0.7814], ["O", "4i", 0.0229, 0, 0.7675], ["O", "4i", 0.2462, 0, 0.6433], ["O", "4i", 0.4475, 0, 0.6779], ["O", "8j", 0.1369, 0.2763, 0.0822]], "relaxed_in": "r²SCAN+U (U = 1 eV on Pu)", "before_relaxation": {"source": "a guess, made by putting other elements into another crystal's structure, with its cell estimated from like compounds, by learned potentials and a fit to DFT's volumes", "left_out_as_compressed": true, "compared_with": "the relaxed cell, which is over 3% larger"}}, "values": {"formation_energy_eV_per_atom": -2.999, "energy_above_hull_meV_per_atom": 0, "band_gap_eV": 1.89, "gap_is_direct": false, "least_direct_gap_eV": 1.9, "density_g_per_cm3": 6.18, "volume_Å3_per_atom": 16.46, "magnetic_order": "ferromagnetic", "kind_of_order_is_decided_in_this_method": false, "net_moment_μB_per_formula_unit": 2.0, "band_gap_with_spin_orbit_eV": 1.79, "dimensions_of_bonding": 3, "is_polar": false, "nearest_neighbours_Å": {"P–O": 1.52, "Pu–O": 1.75, "Ra–O": 2.74}, "neighbours": {"Ra": "11 O at 2.74 to 3.39 Å", "Pu": "6 O (2 at 1.75 and 4 at 2.30 Å, the nearest two 180° apart) [PuO₆ octahedron, uneven bonds, angles 83 to 97°]", "P": "4 O (1 at 1.52, 1 at 1.53 and 2 at 1.57 Å)", "O1": "1 Pu at 1.75 Å and 2 Ra at 3.39 Å", "O2": "1 P at 1.53 Å and 3 Ra (1 at 2.96 and 2 at 3.02 Å)", "O3": "1 P at 1.52 Å and 2 Ra at 2.74 and 2.82 Å", "O4": "1 P at 1.57 Å, 1 Pu at 2.30 Å and 2 Ra at 3.05 and 3.06 Å"}, "shortest_distances_of_other_pairs_Å": {"Ra–P": 3.45}, "lowest_mixture_of_other_formulas": [{"formula": "Ra3(PO4)2", "space_group": "R-3m", "share_of_atoms": 0.433, "formation_energy_eV_per_atom": -3.165, "structure_is_by_analogy": true}, {"formula": "RaPu(PO4)2", "space_group": "C2/c", "share_of_atoms": 0.4, "formation_energy_eV_per_atom": -3.117, "structure_is_by_analogy": true}, {"formula": "PuO2", "space_group": "Fm-3m", "share_of_atoms": 0.1, "formation_energy_eV_per_atom": -3.613, "structure_is_from": "the Materials Project"}, {"formula": "O2", "share_of_atoms": 0.067}], "energy_above_that_mixture_meV_per_atom": -19}, "notes_on_the_results": {"notes": ["The lowest orders that were compared lie within 1 meV per magnetic atom of each other, so in this method the crystal would order only below about 10 K, if at all, unless other pairs of spins couple more strongly.", "Through its 11 O, Ra shares edges with 7 Ra, 3 Pu and 4 P, and a corner with 1 P. Through its 6 O, Pu shares edges with 6 Ra, and corners with 4 P. Through its 4 O, P shares edges with 4 Ra, and corners with 1 Ra and 2 Pu.", "The relaxed crystal is itself among the listed phases, one built by analogy with a form of Ba₂UP₂O₁₀.", "The magnetic order is undecided, since the lowest states are too close to rank with confidence.", "Occupations of the f shells' natural orbitals, out of 1 for each spin, with U = 1 eV on Pu: Pu, majority 0.99 × 2, 0.68, 0.35 × 2, 0.11, 0.10 and minority 0.62, 0.26 × 2, 0.10 × 2, 0.03, 0.01. These 5f orbitals are found without spin–orbit coupling, which would mix them, so the real states are combinations of them.", "The electrons with a U may settle in several states, and this is the lowest that a search found in this cell.", "The band gap is indirect, from Γ to the zone-boundary point k = (0.5, 0.5, −0.5). Both edges of the gap belong to the majority spin. The least direct gap within one spin lies at the zone-boundary point k = (0.5, 0.5, −0.5). Here k is in the reciprocal axes of the conventional cell."]}, "run_times": {"relaxation_and_ground_state": ["r²SCAN+U single point, 10 runs (15 atoms): from 14 s (48 k-points, light settings) to 60 s (48 k-points, spin-polarised) on 4 vCPUs (Intel Xeon), summing to 5.9 min.", "r²SCAN+U single point, 9 runs (spin-polarised): from 11 s (30 atoms, 24 k-points, light settings) to 2.1 min (30 atoms, 120 k-points) on 16 vCPUs, summing to 5.4 min.", "r²SCAN+U search for the lowest filling of the orbitals, 2 runs (15 atoms, 15 k-points, spin-polarised, light settings): 18 to 73 s each on 4 vCPUs (Intel Xeon).", "r²SCAN+U relaxation (15 atoms, 48 k-points, spin-polarised, 9 steps): 1.9 min on 16 vCPUs (Intel Xeon).", "r²SCAN+U single point with band energies, 2 runs (15 atoms, 240 k-points, spin-polarised): 27 s (bands at 32 k-points) and 51 s (bands at 92 k-points) on 16 vCPUs (AMD EPYC).", "r²SCAN+U single point with band energies (15 atoms, 30 k-points, bands at 12 k-points, spin-polarised): 53 s on 4 vCPUs (Intel Xeon).", "r²SCAN+U+SOC single point with band energies, 2 runs (15 atoms, 30 k-points): 71 s (bands at 12 k-points) and 7.5 min (with a search for the band edges over many further k-points) on 16 vCPUs (Intel Xeon).", "Together these used 5.1 vCPU-hours."]}}